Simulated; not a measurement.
{"formula": "La3AsO3", "space_group": "C2/m", "property": "relaxed structure and formation energy", "method": {"name": "r²SCAN", "program": "dft", "known_error": "On oxides and halides in our tests, it missed measured formation enthalpies by 0.07 eV per atom and volumes by 1% on average. Its competing phases and elements may have used any of our builds. Put on one zero, their energies agreed within 0.13 meV per atom in nine of ten, but about one magnetic run in fifty ended in another state."}, "notes": ["A learned potential took the relaxation's first steps, and DFT finished it. No distortion of lower symmetry was looked for, except any that an order of spins or orbitals brings, so the crystal may be unstable against one.", "The hull is built from a list of measured and predicted phases of these elements, in the same method. Most of those were relaxed by a learned potential and then loosely by DFT, which in a few left the potential's cell as it was.", "A label such as La1 counts that element's sites, in the structure's order.", "The formation energy is relative to double hcp La, black As (not its usual form) and O₂ molecules.", "Our list of phases has no other structure of this formula, so none was compared.", "The gap in r²SCAN is typically 20 to 30% too narrow, by our tests."], "structure": {"cell": {"a": 13.771, "b": 4.002, "c": 12.224, "beta": 118.62}, "sites": [["La", "4i", 0.1158, 0, 0.4491], ["La", "4i", 0.1271, 0, 0.8874], ["La", "4i", 0.3405, 0, 0.7902], ["As", "4i", 0.3749, 0, 0.317], ["O", "4i", 0.0657, 0, 0.2082], ["O", "4i", 0.3114, 0, 0.587], ["O", "4i", 0.3384, 0, 0.9902]], "relaxed_in": "r²SCAN", "before_relaxation": {"source": "a calculated one from the Open Quantum Materials Database", "space_group": "C2/m", "cell": {"a": 13.694, "b": 3.99, "c": 12.178, "beta": 118.55}, "sites": [["La", "4i", 0.115, 0, 0.4488], ["La", "4i", 0.1257, 0, 0.8879], ["La", "4i", 0.3388, 0, 0.7899], ["As", "4i", 0.3775, 0, 0.3183], ["O", "4i", 0.0665, 0, 0.2057], ["O", "4i", 0.3114, 0, 0.5871], ["O", "4i", 0.338, 0, 0.99]]}}, "values": {"formation_energy_eV_per_atom": -3.13, "energy_above_hull_meV_per_atom": 26, "cohesive_energy_eV_per_atom": 6.44, "band_gap_eV": 1.31, "gap_is_direct": false, "least_direct_gap_eV": 1.4, "density_g_per_cm3": 6.06, "volume_Å3_per_atom": 21.12, "magnetic_order": "none", "dimensions_of_bonding": 3, "is_polar": false, "nearest_neighbours_Å": {"La–O": 2.32, "La–As": 3.19}, "neighbours": {"La1": "4 O (2 at 2.37, 1 at 2.40 and 1 at 2.68 Å), 4 As (2 at 3.44 and 2 at 3.53 Å) and 9 La at 3.82 to 4.00 Å [LaO₄As₄ square antiprism]", "La2": "4 O (1 at 2.33, 2 at 2.41 and 1 at 2.56 Å) and 2 As at 3.19 Å [LaO₄As₂ octahedron, angles 78 to 113°]", "La3": "4 O (1 at 2.32, 2 at 2.38 and 1 at 2.46 Å) and 2 As at 3.29 Å [LaO₄As₂ octahedron, uneven bonds, angles 75 to 115°]", "As": "8 La at 3.19 to 3.53 Å", "O1": "4 La (1 at 2.33, 2 at 2.38 and 1 at 2.68 Å)", "O2": "4 La (1 at 2.32, 2 at 2.37 and 1 at 2.40 Å)", "O3": "4 La (2 at 2.41, 1 at 2.46 and 1 at 2.56 Å)"}, "shortest_distances_of_other_pairs_Å": {"La–La": 3.66}, "lowest_mixture_of_other_formulas": [{"formula": "La2O3", "space_group": "P-3m1", "share_of_atoms": 0.714, "formation_energy_eV_per_atom": -3.683, "structure_is_from": "the Materials Project"}, {"formula": "LaAs", "space_group": "Fm-3m", "share_of_atoms": 0.286, "formation_energy_eV_per_atom": -1.838, "structure_is_from": "the Materials Project"}], "energy_above_that_mixture_meV_per_atom": 26}, "notes_on_the_results": {"notes": ["Through its 4 As and 4 O, La1 shares faces with 5 La, edges with 8 La, and corners with 8 La. Through their 2 As and 4 O, La2 and La3 each share faces with 2 La, edges with 5 La, and corners with 10 La (La–O/As–La 111 to 176°).", "The relaxed crystal is itself among the listed phases, one built by analogy with a form of La₃SbO₃.", "No moments survive from a start with parallel spins.", "The band gap is indirect, from Γ to the zone-boundary point k = (1, 0, 0). The least direct gap lies at the zone-boundary point k = (1, 0, 0). Here k is in the reciprocal axes of the conventional cell."]}, "run_times": {"relaxation_and_ground_state": ["The learned potential PET-MAD, first guess at the structure, which DFT may not use (14 atoms): 13 s on 4 vCPUs (AMD EPYC).", "r²SCAN single point, 2 runs (14 atoms): 21 s (36 k-points, spin-polarised) and 23 s (135 k-points) on 4 vCPUs (AMD EPYC).", "r²SCAN relaxation (14 atoms, 36 k-points, 5 steps): 11 s on 16 vCPUs (AMD EPYC).", "r²SCAN single point with band energies (14 atoms, 36 k-points, bands at 74 k-points): 13 s on 16 vCPUs (AMD EPYC).", "r²SCAN single point with band energies (14 atoms, 36 k-points, bands at 10 k-points): 17 s on 4 vCPUs (AMD EPYC).", "Together these used 11 vCPU-minutes."]}}